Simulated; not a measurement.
{"formula": "ErCd", "space_group": "Pm-3m", "property": "shifts of the vibrations at Γ with pressure", "method": {"name": "harmonic modes at Γ, from force constants by perturbation theory in r²SCAN, in cells with 2% less and more volume, with the shape and atoms relaxed", "program": "Our DFT code, with our own scripts for the modes and their slopes", "known_error": "In our only test on a metal, Sb, the slope was nearly twice the measured one, while in 14 insulators without moments, half of 62 measured slopes, all under 10 cm⁻¹ per GPa, were met within 0.4."}, "notes": ["A Grüneisen parameter is −d ln ν/d ln V, and a slope is that times the frequency over the bulk modulus, both at zero pressure and 0 K.", "In our tests, two codes' Grüneisen parameters differed by up to 0.15 for lines above 170 cm⁻¹, and mostly by up to 0.4 for those from 90 to 150, and none under 90 was compared. For a line near 90 cm⁻¹ that pressure softens fast, they were −5.9 and −4.4.", "In our tests on 20 non-magnetic metals in r²SCAN, 1.5 times the k-points along each axis changed the highest line's Grüneisen parameter by 3% or less in 18, and by 10 and 14% in the other two.", "The k-points can move a metal's low modes far: in our tests a denser mesh raised one by half in one metal, and made a large imaginary one real in another.", "Our tests of these vibrations against measurement had no crystal with a partly filled 4f shell in the core.", "The remaining notes are on the crystal's structure and ground state.", "Er is calculated as trivalent, with its 4f electrons held in the core, so their moment and levels are left out. Its PAW file is pslibrary's, regenerated with an added f projector that was set by agreement with VASP."], "caution": "Some of these results are doubtful; see the notes after them.", "structure": {"cell": {"a": 3.685}, "sites": [["Er", "1a", 0, 0, 0], ["Cd", "1b", 0.5, 0.5, 0.5]], "relaxed_in": "r²SCAN", "starting_structure": "a calculated one from the Materials Project"}, "values": {"highest_mode_slope_cm-1_per_GPa": 3.3, "highest_mode_gruneisen_parameter": 1.9, "least_gruneisen_parameter_of_modes_from_50_cm-1": 1.9, "modes": [{"frequency_cm-1": 113, "symmetry": "T1u", "allowed_in": "infrared", "gruneisen_parameter": 1.9, "slope_cm-1_per_GPa": 3.3, "kinetic_energy_and_motion": "Cd 60%, Er 40%"}], "bulk_modulus_GPa": 66}, "ground_state": {"method": "r²SCAN", "program": "our DFT code", "energy_above_hull_meV_per_atom": 0, "magnetic_order_without_4f_moments": "none"}, "notes_on_the_results": {"notes": ["If it's really a metal, free electrons largely hide the infrared lines.", "A separate calculation of its harmonic spectrum, by frozen waves, found no imaginary mode at its own wavevectors."]}, "run_times": {"this_property": ["Our DFT code, r²SCAN relaxation in a fixed cell, 3 runs (2 atoms, 4,394 k-points, 1 step): 8 to 10 s each on 4 vCPUs (Intel Xeon), summing to 27 s.", "Our DFT code, r²SCAN DFPT Γ-point phonons with their ground state, 3 runs (2 atoms, 4,394 k-points): 19 to 29 s each on 16 vCPUs (Intel Xeon), summing to 71 s.", "Together these used 21 vCPU-minutes."]}}